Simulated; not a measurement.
{"formula": "K2Li(SCN)3", "space_group": "Pna2_1", "property": "orbital make-up of the electronic states", "method": {"name": "r²SCAN, with Löwdin's projections of the states", "program": "our DFT code", "known_error": "In our tests on 61 crystals, our DFT code and VASP agreed within 0.05 eV on a centre and 1 point on a share nine times in ten, but another choice of orbitals often changes a share by 10 to 60% of itself, and typically moves a centre by 0.1 eV, or by 0.3 for an early metal's d and 0.7 for a metal's p."}, "notes": ["Our DFT code projects the states on free atoms' orbitals, made orthogonal by Löwdin's method, and our own script averages over energy, so counts and shares are approximate.", "A shell's centre is the mean energy of the middle 80% of its filled states, over all its element's atoms, and its marks are the means around their 10% and 90% points. Its count includes its share of the bonds, so a formally empty shell has one too.", "What a shell has below the lowest energy that is counted, as in the 2s bands of N, O and F, is left out, so its count can be short.", "Energies are from the valence-band top, and states are counted down to −12 eV, or −17 for K 3p. A shell may have gaps between its marks, so its centre is a mean and needn't be a level. Weight in a distant band can pull a mark far out, and the centre too.", "The shares of the highest filled and the lowest empty state are means over any states that are degenerate with them. Those within 0.3 eV can differ, since a flatter band nearby can outweigh that state.", "The rest of the states lies in shells that aren't named, such as most elements' outer s, or in no orbital, as between the atoms. Most metals' empty p shells aren't projected on, so their neighbours' counts and shares take in part of that weight.", "The remaining notes are on the crystal's structure and ground state.", "The gap in r²SCAN is typically 20 to 30% too narrow, by our tests."], "structure": {"cell": {"a": 12.091, "b": 9.506, "c": 8.515}, "sites": [["K", "4a", 0.1713, 0.118, 0], ["K", "4a", 0.1764, 0.1341, 0.4999], ["Li", "4a", 0.0853, 0.4655, 0.6466], ["C", "4a", 0.042, 0.7695, 0.2571], ["C", "4a", 0.1142, 0.7498, 0.7473], ["C", "4a", 0.1325, 0.4347, 0.2934], ["N", "4a", 0.0486, 0.2755, 0.7457], ["N", "4a", 0.1437, 0.4319, 0.4306], ["N", "4a", 0.161, 0.6413, 0.7407], ["S", "4a", 0.0478, 0.8988, 0.7554], ["S", "4a", 0.1155, 0.4388, 0.1038], ["S", "4a", 0.1667, 0.8319, 0.272]], "relaxed_in": "r²SCAN", "starting_structure": "a calculated one from the Materials Project"}, "values": {"filled_shells": {"K 3p": {"electrons_per_atom": 6.0, "centre_eV": -12.23, "lower_mark_eV": -12.3, "upper_mark_eV": -12.2}, "C 2p": {"electrons_per_atom": 2.1, "centre_eV": -3.83, "lower_mark_eV": -4.6, "upper_mark_eV": -3.3}, "N 2p": {"electrons_per_atom": 3.8, "centre_eV": -3.08, "lower_mark_eV": -4.7, "upper_mark_eV": -0.3}, "S 3p": {"electrons_per_atom": 4.4, "centre_eV": -1.7, "lower_mark_eV": -5.7, "upper_mark_eV": -0.2}}, "shares_within_0.3_eV_of_the_valence_band_top_percent": {"S 3p": 72, "N 2p": 26, "the rest": 2}, "shares_within_0.3_eV_of_the_conduction_band_bottom_percent": {"C 2p": 38, "N 2p": 24, "S 3p": 9, "the rest": 29}, "shares_of_the_highest_filled_state_percent": {"S 3p": 73, "N 2p": 26, "the rest": 1}, "shares_of_the_lowest_empty_state_percent": {"C 2p": 36, "N 2p": 22, "S 3p": 9, "the rest": 32}}, "ground_state": {"method": "r²SCAN", "program": "our DFT code", "energy_above_hull_meV_per_atom": 59, "magnetic_order": "none"}, "notes_on_the_results": {"notes": ["The highest energy at which K 3p holds most of the states is −12.13 eV, and the next band begins 5.75 eV above that."]}, "run_times": {"this_property": ["Our DFT code, r²SCAN single point with density of states (48 atoms, 3×3×3 k-mesh, 210-point k-mesh for the density of states): 3.0 min on 16 vCPUs (AMD EPYC)."]}}